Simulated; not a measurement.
{"formula": "Ti2AlN", "space_group": "P6_3/mmc", "property": "sound and Debye temperature", "units": {"Debye temperature": "K", "longitudinal speed of sound": "km/s", "transverse speed of sound": "km/s"}, "notes": ["The starting structure is a calculated one from the Materials Project, with 8 atoms in the primitive cell.", "A method without structure_from relaxed the crystal itself. Its time sums all of its runs on this crystal, with any search of magnetic orders. A method with structure_from starts from that ground state, whose runs its time leaves out, and so does one with relaxed_again_from, which then relaxes the crystal by its own method. Runs on elements and free atoms, which many crystals share, are mostly left out too. Machines differ, so like runs' times can differ severalfold. K-points are counted before symmetry."], "notes_on_several_methods": [{"methods": ["B3LYP, from the polycrystal's moduli", "PBE0, from the polycrystal's moduli", "r²SCAN0, from the polycrystal's moduli", "r²SCANh, from the polycrystal's moduli"], "note": "With unscreened exchange a metal's shear constants may be further off."}, {"methods": ["B3LYP, from the polycrystal's moduli", "HSE06+D3, from the polycrystal's moduli", "HSE06, from the polycrystal's moduli", "HSEsol, from the polycrystal's moduli", "PBE0, from the polycrystal's moduli", "r²SCAN0, from the polycrystal's moduli", "r²SCANh, from the polycrystal's moduli"], "note": "Those differ slightly, which adds to the error of any difference between the runs, and can by itself fail a check."}], "caution": "Some of these results are doubtful; see the notes after them.", "calculated": {"the local density approximation": [{"method": "LDA, from the elastic constants", "program": "our DFT code", "structure_from": "LDA", "calculation": "Christoffel's equation for sound", "values": {"longitudinal speed of sound": 8.75, "transverse speed of sound": 5.34, "Debye temperature": 755}, "vCPU_hours": 0.44, "longest_run": "Our DFT code, LDA relaxation in a fixed cell for the elastic constants (8 atoms, 2,645 k-points, 5 steps): 50 s on 16 vCPUs (Intel Xeon)"}], "GGAs": [{"method": "AM05, from the elastic constants", "program": "VASP 6.6.1", "structure_from": "AM05", "calculation": "Christoffel's equation for sound", "values": {"longitudinal speed of sound": 8.71, "transverse speed of sound": 5.35, "Debye temperature": 750}}, {"method": "BLYP, from the elastic constants", "program": "our DFT code", "structure_from": "BLYP", "calculation": "Christoffel's equation for sound", "values": {"longitudinal speed of sound": 8.22, "transverse speed of sound": 5.02, "Debye temperature": 690}, "vCPU_hours": 0.34, "longest_run": "Our DFT code, BLYP relaxation in a fixed cell for the elastic constants (8 atoms, 2,420 k-points, 4 steps): 42 s on 16 vCPUs (Intel Xeon)"}, {"method": "PBE, from the elastic constants", "program": "our DFT code", "structure_from": "PBE", "calculation": "Christoffel's equation for sound", "values": {"longitudinal speed of sound": 8.54, "transverse speed of sound": 5.25, "Debye temperature": 728}, "vCPU_hours": 0.59, "longest_run": "Our DFT code, PBE relaxation in a fixed cell for the elastic constants (8 atoms, 2,645 k-points, 4 steps): 74 s on 16 vCPUs (Intel Xeon)"}, {"method": "PBEsol, from the elastic constants", "program": "our DFT code", "structure_from": "PBEsol", "calculation": "Christoffel's equation for sound", "values": {"longitudinal speed of sound": 8.69, "transverse speed of sound": 5.32, "Debye temperature": 746}, "vCPU_hours": 0.51, "longest_run": "Our DFT code, PBEsol relaxation in a fixed cell for the elastic constants (8 atoms, 2,645 k-points, 4 steps): 68 s on 16 vCPUs (Intel Xeon)"}, {"method": "revPBE, from the elastic constants", "program": "our DFT code", "structure_from": "revPBE", "calculation": "Christoffel's equation for sound", "values": {"longitudinal speed of sound": 8.48, "transverse speed of sound": 5.22, "Debye temperature": 721}, "vCPU_hours": 0.38, "longest_run": "Our DFT code, revPBE relaxation in a fixed cell for the elastic constants (8 atoms, 2,420 k-points, 4 steps): 44 s on 16 vCPUs (Intel Xeon)"}, {"method": "RPBE, from the elastic constants", "program": "our DFT code", "structure_from": "RPBE", "calculation": "Christoffel's equation for sound", "values": {"longitudinal speed of sound": 8.45, "transverse speed of sound": 5.21, "Debye temperature": 718}, "vCPU_hours": 0.29, "longest_run": "Our DFT code, RPBE relaxation in a fixed cell for the elastic constants (8 atoms, 2,420 k-points, 4 steps): 24 s on 16 vCPUs (AMD EPYC)"}], "GGAs with dispersion forces": [{"method": "BEEF-vdW, from the elastic constants", "program": "VASP 6.6.1", "structure_from": "BEEF-vdW", "calculation": "Christoffel's equation for sound", "values": {"longitudinal speed of sound": 8.57, "transverse speed of sound": 5.27, "Debye temperature": 731}}, {"method": "optB86b-vdW, from the elastic constants", "program": "VASP 6.6.1", "structure_from": "optB86b-vdW", "calculation": "Christoffel's equation for sound", "values": {"longitudinal speed of sound": 8.61, "transverse speed of sound": 5.28, "Debye temperature": 736}}, {"method": "optB88-vdW, from the elastic constants", "program": "VASP 6.6.1", "structure_from": "optB88-vdW", "calculation": "Christoffel's equation for sound", "values": {"longitudinal speed of sound": 8.5, "transverse speed of sound": 5.2, "Debye temperature": 723}}, {"method": "PBE+D3, from the elastic constants", "program": "our DFT code", "structure_from": "PBE+D3", "calculation": "Christoffel's equation for sound", "values": {"longitudinal speed of sound": 8.76, "transverse speed of sound": 5.39, "Debye temperature": 757}, "vCPU_hours": 0.52, "longest_run": "Our DFT code, PBE+D3 relaxation in a fixed cell for the elastic constants (8 atoms, 2,645 k-points, 5 steps): 62 s on 16 vCPUs (AMD EPYC)"}, {"method": "rev-vdW-DF2, from the elastic constants", "program": "VASP 6.6.1", "structure_from": "rev-vdW-DF2", "calculation": "Christoffel's equation for sound", "values": {"longitudinal speed of sound": 8.59, "transverse speed of sound": 5.26, "Debye temperature": 734}}, {"method": "revPBE+D3, from the elastic constants", "program": "our DFT code", "structure_from": "revPBE+D3", "calculation": "Christoffel's equation for sound", "values": {"longitudinal speed of sound": 8.87, "transverse speed of sound": 5.49, "Debye temperature": 775}, "vCPU_hours": 0.52, "longest_run": "Our DFT code, revPBE+D3 relaxation in a fixed cell for the elastic constants (8 atoms, 2,645 k-points, 5 steps): 55 s on 16 vCPUs (Intel Xeon)"}, {"method": "rVV10, from the elastic constants", "program": "VASP 6.6.1", "structure_from": "rVV10", "calculation": "Christoffel's equation for sound", "values": {"longitudinal speed of sound": 8.58, "transverse speed of sound": 5.27, "Debye temperature": 729}}, {"method": "vdW-DF-cx, from the elastic constants", "program": "VASP 6.6.1", "structure_from": "vdW-DF-cx", "calculation": "Christoffel's equation for sound", "values": {"longitudinal speed of sound": 8.66, "transverse speed of sound": 5.31, "Debye temperature": 743}}, {"method": "vdW-DF2, from the elastic constants", "program": "VASP 6.6.1", "structure_from": "vdW-DF2", "calculation": "Christoffel's equation for sound", "values": {"longitudinal speed of sound": 8.27, "transverse speed of sound": 5.07, "Debye temperature": 695}}, {"method": "vdW-DF3-opt2, from the elastic constants", "program": "VASP 6.6.1", "structure_from": "vdW-DF3-opt2", "calculation": "Christoffel's equation for sound", "values": {"longitudinal speed of sound": 8.61, "transverse speed of sound": 5.27, "Debye temperature": 736}}], "meta-GGAs": [{"method": "LAK, from the elastic constants", "program": "VASP 6.6.1", "structure_from": "LAK", "calculation": "Christoffel's equation for sound", "values": {"longitudinal speed of sound": 8.98, "transverse speed of sound": 5.57, "Debye temperature": 772}}, {"method": "MS2, from the elastic constants", "program": "VASP 6.6.1", "structure_from": "MS2", "calculation": "Christoffel's equation for sound", "values": {"longitudinal speed of sound": 8.85, "transverse speed of sound": 5.46, "Debye temperature": 762}}, {"method": "OFR2, from the elastic constants", "program": "VASP 6.6.1", "structure_from": "OFR2", "calculation": "Christoffel's equation for sound", "values": {"longitudinal speed of sound": 8.78, "transverse speed of sound": 5.39, "Debye temperature": 755}}, {"method": "revTPSS, from the elastic constants", "program": "VASP 6.6.1", "structure_from": "revTPSS", "calculation": "Christoffel's equation for sound", "values": {"longitudinal speed of sound": 8.75, "transverse speed of sound": 5.38, "Debye temperature": 751}}, {"method": "r²SCAN+D3, from the elastic constants", "program": "our DFT code", "structure_from": "r²SCAN+D3", "calculation": "Christoffel's equation for sound", "values": {"longitudinal speed of sound": 8.96, "transverse speed of sound": 5.54, "Debye temperature": 776}, "vCPU_hours": 0.74, "longest_run": "Our DFT code, r²SCAN+D3 relaxation in a fixed cell for the elastic constants (8 atoms, 2,645 k-points, 5 steps): 91 s on 16 vCPUs (AMD EPYC)"}, {"method": "r²SCAN+D4, from the elastic constants", "program": "our DFT code", "structure_from": "r²SCAN+D4", "calculation": "Christoffel's equation for sound", "values": {"longitudinal speed of sound": 8.91, "transverse speed of sound": 5.5, "Debye temperature": 769}, "vCPU_hours": 0.73, "longest_run": "Our DFT code, r²SCAN+D4 relaxation in a fixed cell for the elastic constants (8 atoms, 2,645 k-points, 5 steps): 86 s on 16 vCPUs (Intel Xeon)"}, {"method": "r²SCAN+rVV10, from the elastic constants", "program": "our DFT code", "structure_from": "r²SCAN+rVV10", "calculation": "Christoffel's equation for sound", "values": {"longitudinal speed of sound": 8.91, "transverse speed of sound": 5.5, "Debye temperature": 768}, "vCPU_hours": 0.57, "longest_run": "Our DFT code, r²SCAN+rVV10 relaxation in a fixed cell for the elastic constants (8 atoms, 2,645 k-points, 4 steps): 51 s on 16 vCPUs (AMD EPYC)"}, {"method": "r²SCAN, from the elastic constants", "program": "our DFT code", "structure_from": "r²SCAN", "calculation": "Christoffel's equation for sound", "values": {"longitudinal speed of sound": 8.86, "transverse speed of sound": 5.47, "Debye temperature": 762}, "vCPU_hours": 0.54, "longest_run": "Our DFT code, r²SCAN relaxation in a fixed cell for the elastic constants (8 atoms, 2,645 k-points, 5 steps): 52 s on 16 vCPUs (AMD EPYC)"}, {"method": "r²SCAN, from the elastic constants", "program": "VASP 6.6.1", "structure_from": "r²SCAN", "calculation": "Christoffel's equation for sound", "values": {"longitudinal speed of sound": 8.86, "transverse speed of sound": 5.47, "Debye temperature": 762}}, {"method": "SCAN, from the elastic constants", "program": "VASP 6.6.1", "structure_from": "SCAN", "calculation": "Christoffel's equation for sound", "values": {"longitudinal speed of sound": 8.85, "transverse speed of sound": 5.46, "Debye temperature": 762}}], "hybrid functionals": [{"method": "B3LYP, from the polycrystal's moduli", "program": "our DFT code", "structure_from": "B3LYP", "calculation": "small strains in a hybrid", "notes": ["Our DFT code strained the relaxed crystal in B3LYP. Its stresses are corrected for a coarse k-mesh by runs of r²SCAN."], "caution": "Some of these results are doubtful; see the notes after them.", "values": {"Debye temperature": 737}, "vCPU_hours": 3.4, "longest_run": "Our DFT code, B3LYP relaxation in a fixed cell for the elastic constants (8 atoms, 162 k-points, 5 steps): 2.2 min on 16 vCPUs (AMD EPYC)", "notes_on_the_results": {"notes": ["With 300 k-points on the coarse mesh in place of 162, the bulk and shear moduli are 163 and 120 GPa, and single strains' stiffnesses move by up to 9%."]}}, {"method": "HSE06+D3, from the polycrystal's moduli", "program": "our DFT code", "structure_from": "HSE06+D3", "calculation": "small strains in HSE06", "notes": ["Our DFT code strained the relaxed crystal in HSE06+D3. Its stresses are corrected for a coarse k-mesh by runs of r²SCAN+rVV10."], "caution": "Some of these results are doubtful; see the notes after them.", "values": {"Debye temperature": 818}, "vCPU_hours": 4.5, "longest_run": "Our DFT code, HSE06+D3 relaxation in a fixed cell for the elastic constants (8 atoms, 162 k-points, 5 steps): 3.9 min on 16 vCPUs (Intel Xeon)", "notes_on_the_results": {"notes": ["With 300 k-points on the coarse mesh in place of 162, the bulk and shear moduli are 194 and 153 GPa, and single strains' stiffnesses move by up to 2%."]}}, {"method": "HSE06, from the polycrystal's moduli", "program": "our DFT code", "structure_from": "HSE06", "calculation": "small strains in HSE06", "notes": ["Our DFT code strained the relaxed crystal in HSE06. Its stresses are corrected for a coarse k-mesh by runs of r²SCAN."], "caution": "Some of these results are doubtful; see the notes after them.", "values": {"Debye temperature": 779}, "vCPU_hours": 3.7, "longest_run": "Our DFT code, HSE06 relaxation in a fixed cell for the elastic constants (8 atoms, 162 k-points, 6 steps): 2.7 min on 16 vCPUs (AMD EPYC)", "notes_on_the_results": {"notes": ["With 300 k-points on the coarse mesh in place of 162, the bulk and shear moduli are 176 and 136 GPa, and single strains' stiffnesses move by up to 2%."]}}, {"method": "HSEsol, from the polycrystal's moduli", "program": "our DFT code", "structure_from": "HSEsol", "calculation": "small strains in a hybrid", "notes": ["Our DFT code strained the relaxed crystal in HSEsol. Its stresses are corrected for a coarse k-mesh by runs of r²SCAN."], "caution": "Some of these results are doubtful; see the notes after them.", "values": {"Debye temperature": 791}, "vCPU_hours": 3.2, "longest_run": "Our DFT code, HSEsol relaxation in a fixed cell for the elastic constants (8 atoms, 162 k-points, 4 steps): 1.9 min on 16 vCPUs (Intel Xeon)", "notes_on_the_results": {"notes": ["With 300 k-points on the coarse mesh in place of 162, the bulk and shear moduli are 184 and 141 GPa, and single strains' stiffnesses move by up to 2%."]}}, {"method": "PBE0, from the polycrystal's moduli", "program": "our DFT code", "structure_from": "PBE0", "calculation": "small strains in a hybrid", "notes": ["Our DFT code strained the relaxed crystal in PBE0. Its stresses are corrected for a coarse k-mesh by runs of r²SCAN."], "caution": "Some of these results are doubtful; see the notes after them.", "values": {"Debye temperature": 777}, "vCPU_hours": 3.5, "longest_run": "Our DFT code, PBE0 relaxation in a fixed cell for the elastic constants (8 atoms, 162 k-points, 5 steps): 2.0 min on 16 vCPUs (AMD EPYC)", "notes_on_the_results": {"notes": ["With 300 k-points on the coarse mesh in place of 162, the bulk and shear moduli are 178 and 134 GPa, and single strains' stiffnesses move by up to 12%."]}}, {"method": "r²SCAN0, from the polycrystal's moduli", "program": "our DFT code", "structure_from": "r²SCAN0", "calculation": "small strains in a hybrid", "notes": ["Our DFT code strained the relaxed crystal in r²SCAN0. Its stresses are corrected for a coarse k-mesh by runs of r²SCAN."], "caution": "Some of these results are doubtful; see the notes after them.", "values": {"Debye temperature": 803}, "vCPU_hours": 5.5, "longest_run": "Our DFT code, r²SCAN0 relaxation in a fixed cell for the elastic constants (8 atoms, 162 k-points, 5 steps): 5.4 min on 16 vCPUs (Intel Xeon)", "notes_on_the_results": {"notes": ["With 300 k-points on the coarse mesh in place of 162, the bulk and shear moduli are 185 and 140 GPa, and single strains' stiffnesses move by up to 13%."]}}, {"method": "r²SCANh, from the polycrystal's moduli", "program": "our DFT code", "structure_from": "r²SCANh", "calculation": "small strains in a hybrid", "notes": ["Our DFT code strained the relaxed crystal in r²SCANh. Its stresses are corrected for a coarse k-mesh by runs of r²SCAN."], "caution": "Some of these results are doubtful; see the notes after them.", "values": {"Debye temperature": 778}, "vCPU_hours": 5.0, "longest_run": "Our DFT code, r²SCANh relaxation in a fixed cell for the elastic constants (8 atoms, 162 k-points, 5 steps): 5.5 min on 16 vCPUs (AMD EPYC)", "notes_on_the_results": {"notes": ["With 300 k-points on the coarse mesh in place of 162, the bulk and shear moduli are 175 and 135 GPa, and single strains' stiffnesses move by up to 3%."]}}]}, "notes_on_the_results": {"notes_on_several_methods": [{"methods": ["B3LYP, from the polycrystal's moduli", "HSE06+D3, from the polycrystal's moduli", "HSE06, from the polycrystal's moduli", "HSEsol, from the polycrystal's moduli", "PBE0, from the polycrystal's moduli", "r²SCAN0, from the polycrystal's moduli", "r²SCANh, from the polycrystal's moduli"], "note": "r²SCAN has next to no gap there, so that correction is rough."}]}}